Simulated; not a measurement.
{"formula": "Cu2ZnSiS4", "space_group": "Pc", "property": "point defect", "of": {"defect": "S vacancy", "site": ["S", "2a", 0.6209, 0.1424, 0.9947]}, "method": {"name": "DD-RSH-CAM supercell at one k-point, with the atoms held where r²SCAN left them after a search in PBEsol, and corrected for its size", "program": "VASP 6.6.1, with our DFT code for the band gap and the permittivities, and pydefect 0.10.1 for the correction", "known_error": "Seven anion vacancies' levels were 0.2 eV from measured ones on average."}, "notes": ["Only the nearest neighbours are listed, so longer bonds may be left out.", "The remaining notes are on the crystal's structure and ground state.", "r²SCAN puts Cu's and Ag's filled d levels too high, so such a compound's gap is typically 0.6 to 1.1 eV too narrow, and can close."], "caution": "Some of these results are doubtful; see the notes after them.", "values": {"host_band_gap_eV": 3.73, "stable_charges": [2, 0, -1, -2], "transition_levels": [{"charges": "+2/0", "above_valence_band_eV": 0.68, "below_conduction_band_eV": 3.05}, {"charges": "0/-1", "above_valence_band_eV": 2.74, "below_conduction_band_eV": 0.99}, {"charges": "-1/-2", "above_valence_band_eV": 2.94, "below_conduction_band_eV": 0.8}]}, "structure": {"cell": {"a": 6.112, "b": 6.368, "c": 9.575, "beta": 129.64}, "sites": [["Cu", "2a", 0, 0.1542, 0], ["Cu", "2a", 0.2458, 0.329, 0.7508], ["Zn", "2a", 0.747, 0.3254, 0.2467], ["Si", "2a", 0.5033, 0.1732, 0.499], ["S", "2a", 0.1566, 0.175, 0.5034], ["S", "2a", 0.3762, 0.3297, 0.2586], ["S", "2a", 0.6209, 0.1424, 0.9947], ["S", "2a", 0.8625, 0.3263, 0.7397]], "relaxed_in": "r²SCAN", "starting_structure": "a calculated one from the Materials Project"}, "ground_state": {"method": "r²SCAN", "program": "our DFT code", "energy_above_hull_meV_per_atom": 0, "magnetic_order": "none"}, "notes_on_the_results": {"notes": ["Charges from +2 to −2 were calculated, in a supercell of 64 atoms whose images lie 11.5 Å apart. There, at one mean-value k-point, away from Γ, VASP relaxed 15 defect structures with PBEsol, and then, with r²SCAN, the best at each charge that the defect held. A relaxation stops, often at its first step in the second functional, once it is predicted to gain under 4 meV more in the first or 8 meV in the second, and that gain is counted. One that runs out of steps may have up to 50 meV left. The size correction (after Kumagai and Oba) uses a static permittivity of 8.5 to 9.0 by axis. Of three sites it is on the one that is lowest at a charge of +2, by 0.15 and 0.64 eV in PBEsol. Its other charges were started only there, and on another site its levels may differ. Of the four sites that S has, only three were calculated.", "VASP then ran DD-RSH-CAM on five of the defect's structures and on the perfect cell, with the atoms held. Those are the states that were stable in r²SCAN or might become so, and the hybrid hasn't tested any other charge. The valence-band top is the perfect cell's highest level, moved by r²SCAN's step from its k-point to the true top, and the gap of 3.7 eV is DD-RSH-CAM's by our DFT code. DD-RSH-CAM's share of exact exchange falls from 100% at short range to 15% at long range, which is the inverse of the crystal's electronic permittivity, and is half way between at 0.4 Å. In our tests DD-RSH-CAM gives Cu₂O its measured gap, but makes those of CuCl, CuBr and CuI 0.5 to 0.8 eV too wide.", "As the Fermi level rises through the gap, the defect's charge goes from +2 to 0, then −1, then −2. (+2/0) lies 0.68 eV above the valence-band top and 3.05 eV below the conduction-band bottom. It takes more than one electron at once (negative U), and there the charge +1 lies 0.53 eV higher. (0/−1) lies 2.74 eV above the valence-band top and 0.99 eV below the conduction-band bottom. (−1/−2) lies 2.94 eV above the valence-band top and 0.80 eV below the conduction-band bottom.", "Counting from the valence-band top, the study from r²SCAN's energies, in HSE06's gap of 3.1 eV, has (+2/0) at 0.49 eV; (0/−1) at 2.02 eV; (−1/−2) at 2.36 eV. That puts (+2/0) 2.57 eV, (0/−1) 1.04 eV and (−1/−2) 0.69 eV below HSE06's conduction-band bottom.", "At a charge of +2, its nearest Si (at first 2.14 Å away) moves about 0.95 Å outwards, its 2 nearest Cu (at first 2.29 Å away) move about 0.65 Å outwards, and its nearest Zn (at first 2.32 Å away) moves about 0.7 Å outwards. At a charge of 0, its nearest Si (at first 2.14 Å away) moves about 0.25 Å inwards, its 2 nearest Cu (at first 2.29 Å away) move about 0.55 Å outwards, and its nearest Zn (at first 2.32 Å away) moves about 0.65 Å inwards. At a charge of −1, with one unpaired electron and 62% of the atoms' spin on one Zn, two Cu and one Si, one Cu atom nearby moves 1.4 Å towards the site, and then has 1 Si at 2.35 Å, 1 Cu at 2.45 Å, 1 Zn at 2.47 Å and 1 S at 2.71 Å. At a charge of −2, one Cu atom nearby moves 1.5 Å towards the site, and then has 1 Si at 2.28 Å, 1 Zn at 2.41 Å, 1 Cu at 2.42 Å and 1 S at 2.73 Å.", "The charge −1 is stable by only 0.10 eV, which is within this method's error, so it may not be stable at all."]}, "run_times": {"this_property": ["Our DFT code, r²SCAN DFPT permittivity and Born charges with their ground state (16 atoms, 54 k-points, further k-points of its own for the field's response): 32 s on 16 vCPUs (AMD EPYC).", "Our DFT code, RPA@r²SCAN dielectric matrix at one q-point with its ground state (16 atoms, 2 k-points, 1,197 empty bands, 150 eV screening cutoff): 21 s on 16 vCPUs (AMD EPYC).", "Our DFT code, DD-RSH-CAM single point (16 atoms, 36 k-points): 90 s on 16 vCPUs (AMD EPYC).", "Our DFT code, DD-RSH-CAM's screened stand-in single point with band energies (16 atoms, 36 k-points, bands at 3 k-points): 3.1 min on 16 vCPUs (Intel Xeon).", "Our DFT code, r²SCAN single point (16 atoms, 36 k-points): 18 s on 4 vCPUs (Intel Xeon Platinum 8488C).", "Our DFT code, HSE06 single point with band energies (16 atoms, 36 k-points, bands at 3 k-points): 1.7 min on 16 vCPUs (AMD EPYC).", "Our DFT code, r²SCAN single point with band energies (16 atoms, 64 k-points, bands at 4 k-points): 24 s on 4 vCPUs (AMD EPYC).", "Our DFT code, r²SCAN DFPT Γ-point phonons, permittivity and Born charges with their ground state (16 atoms, 54 k-points, further k-points of its own for the field's response): 7.7 min on 4 vCPUs (Intel Xeon Platinum 8259CL).", "pydefect, finite-size charge corrections, 20 runs: 2 to 3 s each on 4 vCPUs, summing to 44 s.", "Its runs, timed or not, include those on the perfect crystal, and the semilocal search for the defect's structures."]}}